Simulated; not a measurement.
{"formula": "LaPtAu", "space_group": "Imm2", "property": "Mössbauer parameters", "of": {"nucleus": "197Au"}, "method": {"name": "r²SCAN", "program": "dft", "known_error": "Those of linear gold(I) were 11 to 38% too small, and those of square-planar gold(III) up to 1.9 mm/s off, most of all where the measured one is near zero."}, "notes": ["Spin–orbit coupling is left out, which can move the gradients at and beside Pt and Au. In our tests it moved some heavy elements' by next to nothing, and Bi's in Bi₂Se₃ by over half.", "Where the asymmetry is near 1, the signs and Vzz's axis say little.", "The line was fitted to shifts from −1.47 to +2.45 mm/s, so one outside that range may be further off."], "caution": "The crystal's structure or ground state is in some doubt; see the notes after the results.", "values": {"sites": {"Au": {"isomer_shift_mm_per_s": null, "quadrupole_splitting_mm_per_s": 3.29, "Vzz_1e21_V_per_m2": 27.7, "asymmetry": 0.88, "Vzz_axis": "at 86° to its shortest bond (to Pt)"}}}, "structure": {"cell": {"a": 4.245, "b": 7.481, "c": 8.832}, "sites": [["La", "2a", 0, 0, 0], ["La", "2b", 0, 0.5, 0.0689], ["Pt", "4d", 0, 0.2257, 0.4089], ["Au", "4d", 0, 0.2924, 0.7125]], "relaxed_in": "r²SCAN", "starting_structure": "a calculated one from the Alexandria database"}, "ground_state": {"method": "r²SCAN", "program": "dft", "energy_above_hull_meV_per_atom": 47, "magnetic_order": "none"}, "notes_on_the_results": {"notes": ["The parameters are for atoms at rest. Velocities are for the γ ray of 77.3 keV. The splitting has the sign of eQVzz, for the ground level's tabulated quadrupole moment Q of +547 mb (Stone, IAEA, INDC(NDS)-0833, 2021).", "At Au the isomer shift comes out as +4.84 mm/s.", "By Löwdin's projections in the DFT code, Au's d orbitals hold 9.65 electrons, and dxy + dx²−y² − (dxz + dyz)/2 − dz² is −0.01, with z along the axis of Vzz. These counts move charge from anions to cations, so they compare only between sites with like neighbours, and to about 0.03 electron. A positive imbalance makes Vzz more positive, but uneven p orbitals, which aren't counted, often outweigh it.", "The isomer shift is against a source in Pt, from the density at the nucleus by a straight line that is fitted to the measured shifts of 12 sites. It misses those by nearly a fifth of their range, so the shift isn't given as a value.", "The remaining notes are on the crystal's structure and ground state.", "The crystal lies 47 meV per atom above another structure of this formula, one from our own calculations in space group Pnma."]}, "run_times": {"this_property": ["r²SCAN single point with electric field gradients (6 atoms, 2,880 k-points): 2.2 min on 4 vCPUs (Intel Xeon).", "r²SCAN single point with electric field gradients on a coarser k-mesh as a check (6 atoms, 1,536 k-points): 52 s on 4 vCPUs (Intel Xeon).", "r²SCAN single point (6 atoms, 720 k-points): 39 s on 4 vCPUs (Intel Xeon).", "Together these used 15 vCPU-minutes."]}}